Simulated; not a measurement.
{"formula": "Ba2Pd2Ag", "space_group": "Immm", "property": "Bader charges", "method": {"name": "r²SCAN, with Bader's analysis of the density", "program": "our DFT code", "known_error": "In our tests on over 100 crystals, our DFT code's and VASP's mean charges of an element differed by 0.01 e in the median, and by about 0.3 e at most, in perchlorates, where our DFT code's match a calculation with all the electrons."}, "notes": ["A Bader charge is not an oxidation state: in a salt it's usually smaller, and in an alloy it also counts how the atoms share the space.", "Our own script averages the atoms' charges, and gives any maximum of the density on a bond between two like atoms of a non-metal or metalloid to those atoms.", "Electrons between the atoms, as in an electride, count as an atom's unless the density has a maximum there."], "structure": {"cell": {"a": 4.868, "b": 5.832, "c": 9.458}, "sites": [["Ba", "4i", 0, 0, 0.3043], ["Pd", "4g", 0, 0.2515, 0], ["Ag", "2b", 0, 0.5, 0.5]], "relaxed_in": "r²SCAN", "starting_structure": "a calculated one from the Alexandria database"}, "values": {"mean_charges_e": {"Ba": 1.17, "Pd": -0.9, "Ag": -0.53}, "mean_basin_volumes_Å3": {"Ba": 27.4, "Pd": 26.4, "Ag": 26.7}}, "ground_state": {"method": "r²SCAN", "program": "our DFT code", "energy_above_hull_meV_per_atom": 14, "magnetic_order": "none"}, "run_times": {"this_property": ["Our DFT code, r²SCAN single point with Bader charges (5 atoms, 720 k-points): 18 s on 4 vCPUs (AMD EPYC)."]}}